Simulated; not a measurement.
{"material": "amorphous Si₄₇Se₅₃", "family": "selector and phase-change alloys", "design": {"base": "Se", "second": "Si", "second_percent": 47, "third": null, "third_percent": 0, "fourth": null, "fourth_percent": 0}, "nominal_atomic_percent": {"Se": 53.0, "Si": 47.0}, "method": "One cell of this glass, which learned potentials quenched from the melt and DFT then relaxed. One cell's values scatter about the glass's. The melts were cooled under a load, which was chosen to bring six trial glasses near their measured densities. So fast a quench leaves more disorder than a real glass has, and the composition may really crystallise or unmix. VASP then calculated the cells in r²SCAN+rVV10 at one k-point, without spin. A cell counts as relaxed if no force is over 0.15 eV/Å. A learned potential proposes how the ions follow a strain or a field, and directions in which it slides are pinned. That can leave one cell's modulus a fifth too high. The moduli are Voigt's averages, an upper bound. Neighbours are counted within 0.4 Å of the sum of their covalent radii but not across four-membered rings, and their means are over the atoms. The mean bond length averages each kind of bond's median. The formation energy is from the elements' crystals and molecules, whose runs had their own cutoff and k-meshes, with no correction. The electrons' responses are plain r²SCAN's. The spectrum is of independent electrons on a finer mesh, with the empty bands raised by HSE06's shift. Tauc's line is fitted where α is 100,000 to 400,000 per cm. The index is at 1550 nm, from that spectrum alone. The index leaves out the defects' absorption, below the Tauc gap or under 0.25 eV in r²SCAN. A nearly gapless cell's index can be a fifth from the others'.", "check_against_measurements": {"summary": "Against measurements on chalcogenide films and glasses, this method's mean error, and its root-mean-square error in a change, were: density 3% low and 4% (32 cases, and 1 with no value); Young's modulus 14% low and 20% (32 cases); index 7% high and 11% (18 cases); dielectric constant κ 4% high and 24% (8 cases, and 2 with no value); Tauc gap 22% low and 29% (27 cases). Over amorphous materials of all sorts, they were 1% high and 2% for 50 bond lengths, and 1% high and 13% for 53 coordination numbers. Between like materials the Tauc gap did no better than predicting no change. There were too few cases to judge dielectric constant κ. No formation energy or thermal conductivity was compared.", "properties": {"density": {"bar": "met", "least_change_taken_as_resolved": "10%"}, "Young's modulus": {"bar": "missed, with an error in a change of 20%, against a bar of 13% and 44% for predicting no change", "least_change_taken_as_resolved": "22%"}, "refractive index": {"bar": "missed, with an error in a change of 11%, against a bar of 3.5% and 22% for predicting no change", "least_change_taken_as_resolved": "13%"}, "mean bond length": {"bar": "missed, with an error in a change of 2.7% among films, against a bar of 2% and 22% for predicting no change", "least_change_taken_as_resolved": "4%"}, "mean coordination number": {"bar": "missed, with an error in a change of 13% (15% among films), against a bar of 10% and 69% for predicting no change", "least_change_taken_as_resolved": "17%"}}, "failed": {"Tauc gap, between like materials": "an error in a change of 29%, against a bar of 9% and 24% for predicting no change"}}, "atoms_in_the_cell": {"Se": 53, "Si": 47}, "density_g_per_cm3": 3.018, "youngs_modulus_gpa": 20.301, "mean_coordination": 2.94, "mean_bond_length_angstrom": 2.314, "formation_energy_ev_per_atom": -0.263, "static_dielectric_constant": 6.557, "refractive_index": 2.331, "tauc_gap_ev": 2.187, "bulk_modulus_gpa": 14.652, "shear_modulus_gpa": 7.998, "electronic_dielectric_constant": 5.152, "hse06_gap_between_levels_at_gamma_ev": 1.546, "failures": [], "structure_from_the_learned_potential": {"cubic_cell_side_angstrom": 14.413, "positions_angstrom": {"Se": [[14.168, 5.479, 13.362], [8.506, 13.073, 3.855], [5.016, 1.515, 1.717], [7.083, 4.828, 7.372], [7.541, 6.206, 10.619], [13.532, 3.907, 9.31], [11.118, 6.897, 0.252], [2.658, 2.439, 4.466], [11.027, 5.243, 7.485], [13.032, 1.032, 11.627], [4.328, 5.2, 12.674], [2.31, 12.507, 9.94], [3.996, 6.18, 9.135], [3.678, 9.635, 8.492], [10.586, 14.262, 9.356], [12.87, 13.656, 4.408], [12.568, 4.417, 2.375], [2.096, 7.552, 6.02], [14.295, 4.484, 5.644], [6.375, 10.014, 4.811], [1.816, 9.943, 12.5], [6.463, 11.312, 1.293], [1.554, 1.785, 13.441], [9.505, 10.054, 0.01], [1.745, 13.645, 2.224], [4.618, 12.982, 4.21], [2.524, 9.957, 3.25], [4.944, 8.837, 11.949], [13.646, 9.034, 4.587], [10.375, 13.495, 13.136], [9.82, 3.344, 10.448], [9.401, 6.622, 4.816], [7.652, 1.357, 8.608], [0.661, 7.497, 9.531], [1.019, 6.331, 2.653], [0.819, 0.303, 7.365], [7.225, 7.155, 14.403], [5.722, 1.265, 5.754], [5.707, 12.382, 7.981], [14.167, 8.976, 0.875], [12.52, 9.733, 11.817], [10.072, 9.942, 4.757], [8.902, 2.881, 5.148], [7.441, 3.686, 13.08], [11.853, 1.784, 6.518], [4.235, 12.982, 12.972], [11.62, 6.711, 10.827], [12.886, 0.762, 1.2], [11.075, 3.205, 13.809], [3.684, 8.122, 0.614], [4.54, 4.917, 2.151], [7.368, 11.804, 11.729], [1.666, 11.457, 6.137]], "Si": [[0.07, 12.554, 7.399], [0.782, 10.767, 14.381], [4.026, 13.953, 2.218], [4.423, 12.242, 0.739], [0.357, 2.549, 4.404], [9.005, 4.876, 6.166], [10.335, 9.967, 11.085], [6.866, 14.18, 7.122], [12.276, 4.965, 0.188], [11.437, 4.714, 9.783], [8.392, 9.338, 7.845], [12.107, 10.224, 5.747], [7.158, 11.024, 6.717], [9.472, 11.46, 12.588], [6.515, 11.906, 3.526], [11.832, 9.119, 7.77], [6.559, 5.783, 12.738], [2.225, 12.166, 12.181], [1.315, 5.259, 0.598], [1.446, 2.986, 0.966], [2.355, 11.489, 1.553], [11.716, 13.583, 11.258], [0.706, 9.367, 6.299], [9.943, 8.305, 6.382], [13.798, 0.872, 5.692], [4.921, 8.211, 9.731], [12.806, 3.698, 7.149], [13.924, 2.58, 2.168], [12.432, 12.431, 6.309], [8.561, 12.844, 6.179], [9.557, 4.318, 12.544], [7.249, 2.608, 6.76], [0.144, 12.653, 13.166], [13.275, 11.839, 11.347], [3.356, 2.942, 2.317], [10.075, 6.631, 12.614], [2.538, 7.675, 8.248], [8.635, 8.486, 12.978], [7.215, 8.316, 9.603], [1.747, 8.327, 1.834], [0.24, 11.512, 9.46], [3.541, 5.882, 0.296], [10.497, 12.624, 7.688], [7.104, 9.543, 11.551], [14.071, 0.494, 13.633], [14.143, 9.299, 8.478], [10.237, 10.502, 8.789]]}}, "structure_relaxed_by_dft": {"cubic_cell_side_angstrom": 14.469, "positions_angstrom": {"Se": [[14.218, 5.496, 13.433], [8.515, 13.103, 3.932], [4.988, 1.487, 1.735], [7.106, 4.855, 7.426], [7.572, 6.228, 10.613], [13.562, 3.863, 9.298], [11.17, 6.922, 0.237], [2.639, 2.399, 4.459], [11.076, 5.266, 7.522], [13.12, 0.998, 11.66], [4.363, 5.278, 12.698], [2.275, 12.567, 9.991], [4.024, 6.266, 9.173], [3.67, 9.718, 8.524], [10.705, 14.311, 9.356], [12.901, 13.656, 4.432], [12.617, 4.406, 2.392], [2.12, 7.631, 6.032], [14.384, 4.472, 5.682], [6.394, 10.054, 4.899], [1.825, 9.944, 12.533], [6.459, 11.343, 1.347], [1.563, 1.773, 13.512], [9.547, 10.136, 14.442], [1.734, 13.656, 2.237], [4.616, 13.027, 4.262], [2.513, 9.984, 3.26], [4.973, 8.953, 11.976], [13.672, 9.056, 4.625], [10.421, 13.602, 13.143], [9.851, 3.374, 10.49], [9.431, 6.675, 4.9], [7.689, 1.369, 8.664], [0.666, 7.54, 9.529], [1.018, 6.336, 2.641], [0.751, 0.304, 7.374], [7.311, 7.252, 14.379], [5.749, 1.27, 5.828], [5.757, 12.423, 8.042], [14.22, 8.999, 0.869], [12.607, 9.744, 11.852], [10.122, 9.989, 4.768], [8.894, 2.925, 5.174], [7.456, 3.75, 13.086], [11.863, 1.819, 6.429], [4.264, 12.957, 13.037], [11.771, 6.66, 10.92], [12.957, 0.761, 1.193], [11.077, 3.228, 13.891], [3.689, 8.134, 0.621], [4.545, 4.907, 2.116], [7.436, 11.851, 11.721], [1.633, 11.515, 6.158]], "Si": [[0.034, 12.6, 7.434], [0.802, 10.774, 14.42], [4.016, 13.973, 2.261], [4.419, 12.278, 0.77], [0.344, 2.553, 4.403], [9.02, 4.9, 6.22], [10.419, 10.051, 11.163], [6.911, 14.238, 7.191], [12.31, 4.979, 0.199], [11.492, 4.716, 9.811], [8.451, 9.374, 7.924], [12.144, 10.25, 5.792], [7.207, 11.055, 6.793], [9.54, 11.562, 12.617], [6.515, 11.942, 3.587], [11.868, 9.16, 7.823], [6.607, 5.876, 12.767], [2.232, 12.166, 12.239], [1.317, 5.267, 0.594], [1.448, 2.986, 0.961], [2.349, 11.502, 1.557], [11.779, 13.609, 11.28], [0.694, 9.41, 6.328], [9.979, 8.375, 6.419], [13.811, 0.87, 5.675], [4.939, 8.309, 9.757], [12.829, 3.708, 7.141], [13.982, 2.584, 2.161], [12.453, 12.46, 6.341], [8.574, 12.885, 6.25], [9.592, 4.348, 12.584], [7.277, 2.628, 6.819], [0.16, 12.677, 13.233], [13.332, 11.863, 11.421], [3.35, 2.94, 2.312], [10.15, 6.65, 12.646], [2.562, 7.742, 8.265], [8.817, 8.595, 12.878], [7.234, 8.362, 9.651], [1.751, 8.35, 1.829], [0.211, 11.571, 9.505], [3.548, 5.898, 0.264], [10.529, 12.645, 7.727], [7.152, 9.59, 11.598], [14.134, 0.467, 13.675], [14.175, 9.342, 8.507], [10.284, 10.539, 8.87]]}}, "run_times": ["melt and quench on a learned NEP in LAMMPS, and an anneal on PET-MAD-S 1.6, 6 runs (100 atoms): 1,243 to 1,873 s each on 4 vCPUs (AMD EPYC).", "r²SCAN+rVV10 relaxation in VASP, 6 runs (100 atoms): 239 to 1,357 s each on 16 vCPUs (AMD EPYC, Intel Xeon).", "r²SCAN response to a field in VASP, 3 runs (100 atoms): 1,744 to 2,015 s each on 16 vCPUs (AMD EPYC).", "r²SCAN+rVV10 force constants in VASP, 3 runs (100 atoms): 387 to 1,050 s each on 16 vCPUs (AMD EPYC, Intel Xeon).", "r²SCAN+rVV10 elastic constants in VASP, 6 runs (100 atoms): 806 to 1,376 s each on 16 vCPUs (AMD EPYC, Intel Xeon).", "HSE06 levels in VASP, 4 runs (100 atoms): 167 to 260 s each on 16 vCPUs (AMD EPYC, Intel Xeon).", "r²SCAN optical spectrum in VASP, 4 runs (100 atoms): 433 to 663 s each on 16 vCPUs (AMD EPYC).", "r²SCAN response to a field in VASP, with no result: 76 s on 16 vCPUs (AMD EPYC)."]}